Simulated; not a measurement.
{"formula": "TiNbPt14", "space_group": "P4/mmm", "property": "electric field gradients and quadrupole couplings", "method": {"name": "r²SCAN", "program": "dft", "known_error": "In our tests on 74 crystals, 83 quadrupole couplings of various elements lay typically 10% from the measured ones, and within 25% four times in five, though small ones can be far off."}, "notes": ["Spin–orbit coupling is left out, which can move the gradients at and beside Pt. In our tests it moved some heavy elements' by next to nothing, and Bi's in Bi₂Se₃ by over half."], "caution": "Some of these results are doubtful; see the notes after them.", "structure": {"cell": {"a": 5.557, "c": 7.94}, "sites": [["Ti", "1a", 0, 0, 0], ["Nb", "1c", 0.5, 0.5, 0], ["Pt", "1b", 0, 0, 0.5], ["Pt", "1d", 0.5, 0.5, 0.5], ["Pt", "2e", 0, 0.5, 0.5], ["Pt", "2f", 0, 0.5, 0], ["Pt", "8r", 0.2491, 0.2491, 0.2417]], "relaxed_in": "r²SCAN", "starting_structure": "a calculated one from the Alexandria database"}, "values": {"sites": null}, "ground_state": {"method": "r²SCAN", "program": "dft", "energy_above_hull_meV_per_atom": 37, "magnetic_order": "none"}, "notes_on_the_results": {"notes": ["The gradients are for atoms at rest. Vzz is the tensor's principal value of largest size, in 10²¹ V/m², and η its asymmetry. A site's number counts its element's sites in the structure's order. None is given as a value, since a gradient at Pt didn't settle.", "The gradient at Pt1 didn't settle, since its Vzz of about −2.06 changes by 1.05 on a coarser mesh of k-points.", "The gradient at Pt2 didn't settle, since its Vzz of about −0.65 changes by 1.33 on a coarser mesh of k-points.", "The gradient at Pt3 didn't settle, since its Vzz of about +3.34 changes by 1.08 on a coarser mesh of k-points.", "At Pt4, Vzz = −11.0 along c and η = 0.16.", "At Pt5, Vzz = −1.79 at right angles to c and η = 0.69. A coarser mesh of k-points changes it by 10%.", "By Löwdin's projections, Pt4's d orbitals hold 8.91 electrons, and dxy + dx²−y² − (dxz + dyz)/2 − dz² is +0.01, with z along the axis of Vzz; Pt5's d orbitals hold 8.94 electrons, and dxy + dx²−y² − (dxz + dyz)/2 − dz² is +0.03, with z along the axis of Vzz. These counts move charge from anions to cations, so they compare only between sites with like neighbours, and to about 0.03 electron. A positive imbalance makes Vzz more positive, but uneven p orbitals, which aren't counted, often outweigh it.", "Vzz at other sites: Ti −1.24, Nb −1.76.", "At another element's site that isn't called unsure, a coarser mesh of k-points may change the gradient by up to a quarter, or by 0.04 × 10²¹ V/m² where it is small."]}, "run_times": {"this_property": ["r²SCAN single point with electric field gradients (16 atoms, 768 k-points, 800 eV cutoff): 66 s on 16 vCPUs (Intel Xeon).", "r²SCAN single point with electric field gradients (16 atoms, 392 k-points, 800 eV cutoff): 1.8 min on 4 vCPUs (Intel Xeon).", "r²SCAN single point (16 atoms, 864 k-points): 37 s on 16 vCPUs (Intel Xeon).", "Together these used 35 vCPU-minutes."]}}